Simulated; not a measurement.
{"formula": "Ag2CuPO4", "space_group": "P1", "property": "spontaneous polarisation and its reversal", "method": {"name": "r²SCAN, with a search for a non-polar structure from which the Berry phase could be followed, at 0 K", "program": "The DFT code, with our own scripts for that search", "known_error": "The error of these figures isn't known, since our tests against measurement counted no such run."}, "notes": ["Of four far references that were found, DFT was given only the two that a learned potential, PET-OMat, chose after relaxing each itself. No value here is the potential's.", "References were sought only in the crystal's primitive cell. An antipolar order that needs a larger cell wasn't tried, and could lie far lower, even below the crystal.", "The search can miss a real ferroelectric, as in our tests it did NaNO₂, which reverses by turning its groups.", "The remaining notes are on the crystal's structure and ground state.", "r²SCAN binds monovalent Cu in oxides too weakly against divalent Cu and the metal, by about 0.1 eV for each Cu atom in our test against measurement. So it makes Cu₂O unstable against CuO and Cu, though the real one is stable.", "r²SCAN puts Cu's and Ag's filled d levels too high, so such a compound's gap is typically 0.8 to 1.5 eV too narrow, and can close."], "caution": "Some of these results are doubtful; see the notes after them.", "structure": {"cell": {"a": 4.943, "b": 4.941, "c": 5.217, "alpha": 63.92, "beta": 63.77, "gamma": 84.57}, "sites": [["Ag", "1a", 0, 0, 0], ["Ag", "1a", 0.2493, 0.817, 0.4754], ["Cu", "1a", 0.3914, 0.6081, 0.032], ["P", "1a", 0.6972, 0.2441, 0.5153], ["O", "1a", 0.0062, 0.4254, 0.3734], ["O", "1a", 0.4409, 0.3694, 0.7192], ["O", "1a", 0.6313, 0.2416, 0.2531], ["O", "1a", 0.7284, 0.9109, 0.7309]], "relaxed_in": "r²SCAN", "starting_structure": "a calculated one from the Alexandria database"}, "values": {"spontaneous_polarisation_μC_per_cm2": null, "switching_barrier_upper_bound_meV_per_atom": null, "polar_well_depth_upper_bound_meV_per_atom": null, "ideal_switching_field_upper_bound_MV_per_cm": null}, "ground_state": {"method": "r²SCAN", "program": "dft", "energy_above_hull_meV_per_atom": 67, "magnetic_order": "none"}, "notes_on_the_results": {"notes": ["This run failed a check, so its figures are only in these notes, as calculated, and aren't given as values. The non-polar structure that was found is so distant that, without a firm path to it, it says little of the polar well.", "No polarisation or barrier is given. The reference is a non-polar structure halfway to the reversed crystal, but it has no gap, or one under 0.15 eV, in r²SCAN (whose gaps are usually too narrow). Each atom is taken straight to a nearby place of its kind in the reversed copy, so routes on which a group turns far, and most on which layers slide, aren't tried.", "Relaxed with its symmetry held, the reference has space group C2/m, and came out 474 meV per atom above the crystal.", "With its own axes and origin, it has a = 6.282 Å, b = 6.548 Å, c = 5.617 Å and beta = 117.36°, with Ag at 4i (0.4872, 0, 0.7362), Cu at 2a (0, 0, 0), P at 2c (0, 0, 0.5) and O at 8j (0.011, 0.1727, 0.7162).", "The reference lies so high that it says little of how firmly the crystal is polar, and no depth is given for the polar well.", "The search found only far references, which take a large shear, or a shift of over 1.2 Å for some atom or 0.56 Å as a root mean square. A real crystal may well not switch by so long a route."]}, "run_times": {"this_property": ["The learned potential PET-OMat, screening of polarisation-switching paths (8 atoms, 4 paths): 16 s on 4 vCPUs (Intel Xeon).", "r²SCAN relaxation, 5 runs (8 atoms): from 19 s (180 k-points, 15 steps) to 54 s (968 k-points, 8 steps) on 16 vCPUs (AMD EPYC), summing to 2.5 min.", "r²SCAN single point (8 atoms, 1,008 k-points): 20 s on 16 vCPUs (AMD EPYC).", "Together these used 47 vCPU-minutes."]}}